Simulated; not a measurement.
{"material": "TiAl on AlP(110)", "family": "semiconductors under one contact", "design": {"semiconductor": "AlP", "face": "(110)", "contact": "TiAl"}, "name": "TiAl on AlP(110)", "semiconductor": "AlP", "semiconductor_face": "(110)", "contact": "TiAl", "contact_structure": "L1₀", "contact_space_group": "P4/mmm", "spin": "none, so any magnetic order is left out", "terminating_element": null, "segregated_element": null, "method": "Periodic cells of alternating semiconductor and contact, each with two interfaces and its own orientation of the contact, which takes the strain. The learned potential PET-MAD chose each cell's endings and arrangement. Our DFT code then relaxed all but the semiconductor's middle in r²SCAN (PAW, 480 eV). A barrier joins r²SCAN's Fermi level to the bulk's HSE06 band edges through the electrostatic potential in that middle, with spin–orbit coupling in the valence edge. It and the interface energy are means of the cell's two interfaces. The interface energy is against the bulk semiconductor and the strained contact, whose strain energy is the learned potential's, at the chemical potentials given, which are in the middle of any range that is left free, and against the pure element for any added atoms. That with no reservoir has each cell at the potentials that favour it least, of those that the two crystals allow. A relaxation has settled once its forces are under 0.12 eV/Å and the next step promises under 0.03 eV, or once they are under 0.35 eV/Å and two steps have gained under 0.03 eV.", "check_against_measurements": {"summary": "The calculated electron barriers were compared with 84 published values, for cleanly laid metals and a few silicides on 16 semiconductors, and their difference between two semiconductors under one contact was 0.42 eV off (root mean square), or 0.38 eV without two partly finished cases. Diamond, SiC, GaN and ZnO were then set aside, as their barriers had been 0.6 to 1.2 eV off in separate checks of changing the contact, and on the other eleven it was 0.30 eV off, against 0.58 eV for predicting none, with barriers that were 0.16 eV too low on average, and nearly 0.4 eV on ZnS, ZnTe and CdTe. The difference between two contacts on one III–V crystal was worse than predicting none, and so was that between two nitrides or other such compounds on Si or Ge. On Ge, counting a later comparison, six of the seven contacts that were calculated under 0.35 eV measure 0.49 to 0.60. The ordered alloys, InAs, GaSb, AlSb, AlP, BP, BAs, BeTe, CdSe, the polar faces of CdS, compound contacts on any of these but Si and Ge, hole barriers, interface energies and the effect of changing the face are unchecked.", "properties": {"electron barrier": {"bar": "missed, with an error in a change of 0.42 eV, against a bar of 0.40 and 1.50 for predicting no change, once two partly finished cases are counted", "least_change_taken_as_resolved": "0.45 eV"}}, "failed": {"a barrier's change between two contacts on one III–V crystal": "an error in a change of 0.22 eV, against a bar of 0.40 and 0.17 for predicting no change", "a barrier's change between two nitrides or other such compounds on Si or Ge": "an error in a change of 0.36 eV, against a bar of 0.40 and 0.26 for predicting no change"}}, "notes": ["with one cell, the barrier is that of the arrangement found, and another search could give a different one", "every interface is clean and at 0 K; the search lets the outer 3 to 4 Å of each crystal mix, which for a reactive metal can take up most or all of the contact, as that may be only 11 Å thick", "the search is short and can miss the lowest arrangement, and the barriers have no image lowering or band bending", "the k-mesh is shifted to leave out the zone's centre, so states at a band's very edge aren't sampled; a negative barrier means that the Fermi level lies in the band, and its size is rough", "VASP supplied the band edges' small steps from the k-mesh to the true extrema, and the spin–orbit shift"], "electron_barrier_eV": 0.45, "hole_barrier_eV": 1.81, "hse06_band_gap_eV": 2.26, "interface_energy_J_per_m2": 0.07, "interface_energy_with_no_reservoir_J_per_m2": 0.76, "values_are": "means over the cells", "cells_without_a_result": 0, "barrier_standard_error_eV": 0.14, "barrier_standard_error_is": "from the 0.14 eV by which such a contact's cells usually scatter", "chemical_potentials_against_the_elements_eV": {"Al": -0.45, "P": -1.04, "Ti": -0.45}, "cells": [{"contact_face": "(110)", "contact_strains_percent": [-2.7, -4.8], "area_angstrom2": 42.3, "formula": "Al40P28Ti20", "electron_barrier_eV": 0.45, "hole_barrier_eV": 1.81, "interface_energy_J_per_m2": 0.07, "k_mesh": [4, 4, 1], "largest_force_eV_per_angstrom": 0.061, "relaxation_settled": true, "thickest_mixed_layer_angstrom": 0.0, "contact_atoms": 36, "contact_atoms_over_3.6_angstrom_from_the_semiconductors": 20, "structure_from_the_learned_potential": {"lattice_angstrom": [[3.869, 5.472, 0.0], [-3.869, 5.472, 0.0], [1.918, -0.004, 37.785]], "species": ["Ti", "Ti", "Ti", "Ti", "Al", "Al", "Al", "Al", "Ti", "Ti", "Ti", "Ti", "P", "P", "P", "P", "Al", "Al", "P", "P", "Al", "Al", "Al", "Al", "P", "P", "Al", "P", "Al", "P", "Al", "P", "Al", "P", "Al", "P", "Al", "P", "Al", "P", "Al", "P", "Al", "P", "Al", "P", "Al", "P", "Al", "P", "Al", "P", "Al", "P", "P", "P", "Al", "Al", "Al", "Al", "P", "P", "P", "P", "Ti", "Ti", "Ti", "Ti", "Al", "Al", "Al", "Al", "Ti", "Ti", "Ti", "Ti", "Al", "Al", "Al", "Al", "Ti", "Ti", "Ti", "Ti", "Al", "Al", "Al", "Al"], "cartesian_positions_angstrom": [[0.011, 10.976, -16.969], [0.011, 5.504, -16.969], [0.011, 2.78, -16.952], [0.011, 8.251, -16.952], [-1.924, 6.867, -15.603], [1.945, 6.867, -15.603], [-1.924, 4.115, -15.511], [1.945, 4.115, -15.511], [0.011, 5.439, -13.993], [0.011, 10.911, -13.993], [0.009, 2.724, -13.949], [0.009, 8.196, -13.949], [1.944, 6.759, -13.178], [-1.925, 6.759, -13.178], [0.011, 4.196, -11.749], [0.011, 9.668, -11.749], [-1.923, 8.348, -11.43], [1.946, 8.348, -11.43], [-1.926, 6.835, -9.635], [1.944, 6.835, -9.635], [0.009, 10.948, -9.715], [0.009, 5.476, -9.715], [-1.929, 8.208, -7.703], [1.94, 8.208, -7.703], [0.006, 9.575, -7.772], [0.006, 4.103, -7.772], [-3.866, 5.466, -5.806], [-1.931, 6.831, -5.797], [0.003, 5.466, -5.806], [1.938, 6.831, -5.797], [1.935, 2.736, -3.869], [0.0, 9.576, -3.869], [1.935, 8.208, -3.869], [0.0, 4.104, -3.869], [-3.869, 5.472, -1.935], [-1.935, 6.84, -1.935], [0.0, 5.472, -1.935], [1.935, 6.84, -1.935], [1.935, 2.736, 0.0], [0.0, 9.576, 0.0], [-1.935, 2.736, 0.0], [0.0, 4.104, 0.0], [-3.869, 5.472, 1.935], [-1.935, 6.84, 1.935], [0.0, 5.472, 1.935], [1.935, 6.84, 1.935], [-1.935, 8.208, 3.869], [0.0, 9.576, 3.869], [-1.935, 2.736, 3.869], [0.0, 4.104, 3.869], [-3.873, 5.481, 5.777], [-1.938, 6.851, 5.841], [-0.004, 5.481, 5.777], [1.931, 6.851, 5.841], [-0.006, 4.105, 7.707], [-0.006, 9.577, 7.707], [-1.941, 8.221, 7.785], [1.928, 8.221, 7.785], [-0.008, 5.617, 9.502], [-0.008, 11.089, 9.502], [-1.943, 6.935, 9.818], [1.926, 6.935, 9.818], [-0.01, 9.496, 11.246], [-0.01, 4.024, 11.246], [1.926, 5.462, 12.017], [-1.943, 5.462, 12.017], [-1.941, 8.176, 12.061], [1.928, 8.176, 12.061], [-0.009, 1.38, 13.577], [-0.009, 6.852, 13.577], [-0.007, 4.133, 13.671], [-0.007, 9.605, 13.671], [-1.942, 5.514, 15.02], [1.927, 5.514, 15.021], [-1.941, 8.238, 15.035], [1.928, 8.238, 15.035], [-0.007, 9.614, 16.489], [-0.007, 1.405, 16.47], [-0.007, 4.142, 16.489], [-0.007, 6.877, 16.47], [-1.941, 5.511, 17.922], [-1.941, 8.247, 17.93], [1.928, 5.511, 17.922], [1.928, 8.247, 17.93], [-0.006, 9.612, 19.378], [-0.006, 1.405, 19.36], [-0.006, 4.14, 19.378], [-0.006, 6.877, 19.36]]}, "structure_relaxed_in_r2scan": {"lattice_angstrom": [[3.869, 5.472, 0.0], [-3.869, 5.472, 0.0], [1.922, 0.009, 37.816]], "species": ["Ti", "Ti", "Ti", "Ti", "Al", "Al", "Al", "Al", "Ti", "Ti", "Ti", "Ti", "P", "P", "P", "P", "Al", "Al", "P", "P", "Al", "Al", "Al", "Al", "P", "P", "Al", "P", "Al", "P", "Al", "P", "Al", "P", "Al", "P", "Al", "P", "Al", "P", "Al", "P", "Al", "P", "Al", "P", "Al", "P", "Al", "P", "Al", "P", "Al", "P", "P", "P", "Al", "Al", "Al", "Al", "P", "P", "P", "P", "Ti", "Ti", "Ti", "Ti", "Al", "Al", "Al", "Al", "Ti", "Ti", "Ti", "Ti", "Al", "Al", "Al", "Al", "Ti", "Ti", "Ti", "Ti", "Al", "Al", "Al", "Al"], "cartesian_positions_angstrom": [[0.008, 10.96, -16.972], [0.008, 5.488, -16.972], [0.008, 2.76, -16.958], [0.008, 8.232, -16.958], [-1.927, 6.862, -15.585], [1.942, 6.862, -15.585], [-1.927, 4.108, -15.494], [1.942, 4.108, -15.494], [0.008, 5.433, -14.006], [0.008, 10.905, -14.006], [0.007, 2.715, -13.983], [0.007, 8.187, -13.983], [1.942, 6.743, -13.156], [-1.927, 6.743, -13.156], [0.007, 4.201, -11.732], [0.007, 9.673, -11.732], [-1.928, 8.348, -11.462], [1.942, 8.348, -11.462], [-1.929, 6.85, -9.636], [1.94, 6.85, -9.636], [0.006, 10.961, -9.729], [0.006, 5.489, -9.729], [-1.931, 8.215, -7.714], [1.939, 8.215, -7.714], [0.004, 9.588, -7.77], [0.004, 4.116, -7.77], [-3.867, 5.467, -5.818], [-1.932, 6.838, -5.792], [0.002, 5.467, -5.818], [1.937, 6.838, -5.792], [1.935, 2.736, -3.869], [0.0, 9.576, -3.869], [1.935, 8.208, -3.869], [0.0, 4.104, -3.869], [-3.869, 5.472, -1.935], [-1.935, 6.84, -1.935], [0.0, 5.472, -1.935], [1.935, 6.84, -1.935], [1.935, 2.736, 0.0], [0.0, 9.576, 0.0], [-1.935, 2.736, 0.0], [0.0, 4.104, 0.0], [-3.869, 5.472, 1.935], [-1.935, 6.84, 1.935], [0.0, 5.472, 1.935], [1.935, 6.84, 1.935], [-1.935, 8.208, 3.869], [0.0, 9.576, 3.869], [-1.935, 2.736, 3.869], [0.0, 4.104, 3.869], [-3.871, 5.486, 5.786], [-1.937, 6.859, 5.829], [-0.002, 5.486, 5.786], [1.932, 6.859, 5.829], [-0.003, 4.117, 7.703], [-0.003, 9.589, 7.703], [-1.938, 8.228, 7.792], [1.932, 8.228, 7.792], [-0.004, 5.613, 9.528], [-0.004, 11.085, 9.528], [-1.938, 6.938, 9.795], [1.931, 6.938, 9.795], [-0.004, 9.478, 11.219], [-0.004, 4.006, 11.219], [1.93, 5.45, 12.045], [-1.94, 5.45, 12.045], [-1.939, 8.168, 12.069], [1.93, 8.168, 12.069], [-0.005, 1.373, 13.556], [-0.005, 6.845, 13.556], [-0.005, 4.127, 13.646], [-0.005, 9.598, 13.646], [-1.939, 5.499, 15.018], [1.93, 5.499, 15.018], [-1.939, 8.228, 15.033], [1.93, 8.228, 15.033], [-0.005, 9.602, 16.501], [-0.005, 1.392, 16.48], [-0.005, 4.13, 16.501], [-0.005, 6.864, 16.48], [-1.939, 5.498, 17.935], [-1.939, 8.234, 17.94], [1.93, 5.498, 17.935], [1.93, 8.234, 17.94], [-0.005, 9.602, 19.395], [-0.005, 1.396, 19.374], [-0.005, 4.13, 19.395], [-0.005, 6.868, 19.374]]}}], "notes_on_the_results": {"notes": ["the search could add or remove atoms at the chemical potentials given, as if from a reservoir, and the interface energy includes what that gained; had the two crystals been their only source, with pure elements left over, the same cells would give 0.76 J/m², or less if those elements reacted in turn"]}, "run_times": ["structure search with the learned potential PET-MAD, 6 runs (88 to 252 atoms): 651 to 1,246 s each on 16 vCPUs (AMD EPYC).", "r²SCAN relaxation in our DFT code (88 atoms): 44 s on 16 vCPUs (AMD EPYC).", "r²SCAN single point in our DFT code (88 atoms): 203 s on 16 vCPUs (Intel Xeon)."]}